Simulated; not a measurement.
{"series": "Competing phases: rutile TiO₂ with 2 M for Ti and 2 Sb for Ti in 8 formula units, in the lowest arrangement found, stress-free", "what_changes": "M", "about": "These values are gathered from the members' own records, and the series may have further members that aren't given here. A pair of members is compared in the methods that have both. The methods disagree on it if two put it in opposite orders, each by more than any stated margin, and it's otherwise too close to tell if one is within that margin. Signs are counted likewise. A percentage is null where the mean size is within the margin. Agreement between methods doesn't show that they're right.", "quantities": [{"quantity": "the anatase phase's energy over the rutile one's, in meV per formula unit", "methods_and_checks": ["DFT in VASP at 0 K, in small ordered cells, from structures that the learned potential PET-MAD proposed. Each functional has its own relaxations, but for HSE06, which is on the r²SCAN+rVV10 structures. Of the checks against measurements that bear on such cells, r²SCAN+rVV10 passed none and missed 1, as the members' records say. A doped cell is one arrangement in one shape of cell, either of which can decide the sign of a change. Every method here puts undoped anatase, brookite and α-PbO₂-type TiO₂ below rutile, though all three are measured to lie above it."], "members": [{"member": "Al", "note": "As the cell repeats, its added Al and Sb atoms form an endless network of sites under 4.7 Å apart.", "r²SCAN+rVV10": 143.3, "PBEsol": 81.6, "LDA": 116.9, "HSE06": 61.6}, {"member": "Ga", "note": "As the cell repeats, its added Ga and Sb atoms form an endless network of sites under 4.7 Å apart.", "r²SCAN+rVV10": 178.8, "PBEsol": 108.6, "LDA": 151.0, "HSE06": 86.4}, {"member": "In", "note": "As the cell repeats, its added In and Sb atoms form an endless network of sites under 4.7 Å apart.", "r²SCAN+rVV10": 137.7, "PBEsol": 60.9, "LDA": 102.2, "HSE06": 39.9}, {"member": "Sc", "note": "As the cell repeats, its added Sc and Sb atoms form endless sheets of sites under 4.7 Å apart.", "r²SCAN+rVV10": 80.1, "PBEsol": 12.0, "LDA": 44.4, "HSE06": -8.9}], "agreement": {"margin": 1.5, "all methods": {"on_each_member's_sign": {"agree": 3, "disagree": 1}, "on_each_pair's_order": {"agree": 6, "disagree": 0}}, "PBEsol against r²SCAN+rVV10": {"on_each_member's_sign": {"agree": 4, "disagree": 0}, "on_each_pair's_order": {"agree": 6, "disagree": 0}, "mean_difference": -69.2, "mean_absolute_difference_as_percent_of_the_mean_size": 51.3, "mean_absolute_difference_in_changes_between_members_as_percent_of_their_mean_size": 15.7}, "LDA against r²SCAN+rVV10": {"on_each_member's_sign": {"agree": 4, "disagree": 0}, "on_each_pair's_order": {"agree": 6, "disagree": 0}, "mean_difference": -31.4, "mean_absolute_difference_as_percent_of_the_mean_size": 23.2, "mean_absolute_difference_in_changes_between_members_as_percent_of_their_mean_size": 11.8}, "HSE06 against r²SCAN+rVV10": {"on_each_member's_sign": {"agree": 3, "disagree": 1}, "on_each_pair's_order": {"agree": 6, "disagree": 0}, "mean_difference": -90.2, "mean_absolute_difference_as_percent_of_the_mean_size": 66.8, "mean_absolute_difference_in_changes_between_members_as_percent_of_their_mean_size": 17.1}}}, {"quantity": "the α-PbO₂-type phase's energy over the rutile one's, in meV per formula unit", "methods_and_checks": ["DFT in VASP at 0 K, in small ordered cells, from structures that the learned potential PET-MAD proposed. Each functional has its own relaxations, but for HSE06, which is on the r²SCAN+rVV10 structures. Of the checks against measurements that bear on such cells, r²SCAN+rVV10 passed none and missed 1, as the members' records say. A doped cell is one arrangement in one shape of cell, either of which can decide the sign of a change. Every method here puts undoped anatase, brookite and α-PbO₂-type TiO₂ below rutile, though all three are measured to lie above it."], "members": [{"member": "Al", "note": "As the cell repeats, its added Al and Sb atoms form an endless network of sites under 4.7 Å apart.", "r²SCAN+rVV10": 36.1, "PBEsol": 37.8, "LDA": 29.5, "HSE06": 57.2}, {"member": "Ga", "note": "As the cell repeats, its added Ga and Sb atoms form an endless network of sites under 4.7 Å apart.", "r²SCAN+rVV10": 32.2, "PBEsol": 33.5, "LDA": 25.7, "HSE06": 52.2}, {"member": "In", "note": "As the cell repeats, its added In and Sb atoms form an endless network of sites under 4.7 Å apart.", "r²SCAN+rVV10": -63.4, "PBEsol": -57.0, "LDA": -64.8, "HSE06": -45.2}, {"member": "Sc", "note": "As the cell repeats, its added Sc and Sb atoms form endless sheets of sites under 4.7 Å apart. The α-PbO₂-type cell is partly rebuilt, since its framework has 4 bonds that the ideal phase lacks.", "r²SCAN+rVV10": -58.3, "PBEsol": -45.2, "LDA": -63.0, "HSE06": -30.3}], "agreement": {"margin": 1.5, "all methods": {"on_each_member's_sign": {"agree": 4, "disagree": 0}, "on_each_pair's_order": {"agree": 6, "disagree": 0}}, "PBEsol against r²SCAN+rVV10": {"on_each_member's_sign": {"agree": 4, "disagree": 0}, "on_each_pair's_order": {"agree": 6, "disagree": 0}, "mean_difference": 5.62, "mean_absolute_difference_as_percent_of_the_mean_size": 11.8, "mean_absolute_difference_in_changes_between_members_as_percent_of_their_mean_size": 10.3}, "LDA against r²SCAN+rVV10": {"on_each_member's_sign": {"agree": 4, "disagree": 0}, "on_each_pair's_order": {"agree": 6, "disagree": 0}, "mean_difference": -4.8, "mean_absolute_difference_as_percent_of_the_mean_size": 10.1, "mean_absolute_difference_in_changes_between_members_as_percent_of_their_mean_size": 4.5}, "HSE06 against r²SCAN+rVV10": {"on_each_member's_sign": {"agree": 4, "disagree": 0}, "on_each_pair's_order": {"agree": 6, "disagree": 0}, "mean_difference": 21.8, "mean_absolute_difference_as_percent_of_the_mean_size": 45.9, "mean_absolute_difference_in_changes_between_members_as_percent_of_their_mean_size": 7.8}}}]}